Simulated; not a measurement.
{"formula": "Na2MnCl4", "space_group": "Pbam", "property": "phonon spectrum", "method": {"name": "harmonic phonons by finite displacements in r²SCAN+U", "program": "The DFT code for the forces and phonopy 4.13 for the interpolation, with our own scripts for the force constants and sums", "known_error": "In our tests of r²SCAN on magnetic insulators, mostly with a U, the highest optical frequency at Γ, without any longitudinal shift, was typically 1% from the measured one and at worst 35% (17 crystals), and the entropy, which lacks the spins' part, up to 22% too low (4)."}, "notes": ["The force constants are from frozen waves at 8 distinct wavevectors, on a superlattice that is at least 7 Å across.", "The LO–TO splitting is from Born charges and ε∞ found by perturbation theory with PBEsol+U, on the crystal as relaxed in PBEsol+U, with a U of 3.9 eV on Mn, so the longitudinal modes and the highest frequency are less sure than the rest.", "The optical frequencies at Γ are without the shift of the longitudinal modes.", "On a superlattice under 10 Å across the displacements may be off by 5% or more, since it has few of the long waves on which they rest.", "The sums over the modes are given whether or not the crystal survives to each temperature, and leave out anharmonicity, thermal expansion and the spins' part.", "An instability between the calculated wavevectors could be missed, as could a weak one to a uniform strain.", "The Debye temperature is that of a Debye spectrum with the same mean frequency, and can lie far from the usual one, which rests on the sound waves.", "The dispersion's lines are in the reciprocal axes of the conventional cell, and run from Γ up to the wave that doubles the primitive cell. A point with * is interpolated, which is least sure for the lowest branches, and can make a real mode imaginary. At ζ = 0 the longitudinal modes have their shift for that direction. On a superlattice under 10 Å across, a low mode with * can be off by half or more, as one was in our test of HfVGe.", "Wavevectors q are in the reciprocal axes of the conventional cell.", "The remaining notes are on the crystal's structure and ground state.", "A real form can lie above another if it is made at high pressure or temperature. DFT can also misrank two forms, as r²SCAN puts rutile above anatase, and hcp Co above bcc.", "In our tests on five chlorides and bromides, the gap in r²SCAN with a U was up to 1.5 eV too narrow.", "r²SCAN+U can choose the wrong magnetic order, or give one to a crystal that really has none."], "caution": "The crystal's structure or ground state is in some doubt; see the notes after the results.", "structure": {"cell": {"a": 6.918, "b": 11.899, "c": 3.845}, "sites": [["Na", "4g", 0.086, 0.319, 0], ["Mn", "2b", 0, 0, 0.5], ["Cl", "4g", 0.2405, 0.044, 0], ["Cl", "4h", 0.1223, 0.8018, 0.5]], "relaxed_in": "r²SCAN+U (U = 1.7 eV on Mn)", "starting_structure": "a measured one from the Crystallography Open Database"}, "values": {"has_imaginary_modes": false, "highest_frequency_cm-1": 281, "optical_frequencies_at_gamma_cm-1": [57, 58, 58, 70, 78, 86, 89, 96, 109, 113, 116, 118, 120, 125, 131, 132, 138, 138, 138, 144, 158, 164, 167, 168, 180, 183, 183, 184, 188, 188, 191, 191, 206, 207, 208, 237, 241, 251, 265], "highest_longitudinal_frequency_at_gamma_cm-1": 281, "frequencies_at_zone_boundary_cm-1": {"q = (0, 1/2, 0)": [32, 32, 35, 35, 52, 52, 81, 81, 81, 81, 98, 98, 118, 118, 124, 124, 132, 132, 134, 134, 138, 138, 161, 161, 163, 163, 175, 175, 181, 181, 186, 186, 194, 194, 198, 198, 220, 220, 238, 238, 277, 277], "q = (1/2, 0, 0)": [43, 43, 50, 50, 57, 57, 86, 86, 88, 88, 93, 93, 97, 97, 120, 120, 126, 126, 135, 135, 154, 154, 154, 154, 162, 162, 171, 171, 172, 172, 176, 176, 197, 197, 200, 200, 241, 241, 245, 245, 264, 264], "q = (1/2, 1/2, 0)": [43, 43, 50, 50, 56, 56, 76, 76, 91, 91, 98, 98, 102, 102, 119, 119, 126, 126, 138, 138, 144, 144, 154, 154, 168, 168, 171, 171, 171, 171, 176, 176, 197, 197, 217, 217, 222, 222, 244, 244, 268, 268], "q = (0, 0, 1/2)": [46, 77, 81, 88, 88, 90, 92, 99, 109, 110, 114, 119, 121, 122, 123, 127, 128, 130, 142, 143, 148, 149, 151, 153, 156, 166, 169, 178, 193, 194, 197, 197, 200, 202, 204, 205, 225, 225, 227, 228, 232, 250], "q = (0, 1/2, 1/2)": [65, 65, 79, 79, 89, 89, 99, 99, 106, 106, 121, 121, 122, 122, 126, 126, 127, 127, 145, 145, 147, 147, 149, 149, 160, 160, 175, 175, 194, 194, 195, 195, 202, 202, 204, 204, 223, 223, 227, 227, 244, 244], "q = (1/2, 0, 1/2)": [70, 70, 80, 80, 92, 92, 99, 99, 114, 114, 118, 118, 126, 126, 126, 126, 134, 134, 139, 139, 149, 149, 161, 161, 172, 172, 184, 184, 188, 188, 190, 190, 194, 194, 199, 199, 213, 213, 223, 223, 239, 239], "q = (1/2, 1/2, 1/2)": [74, 74, 79, 79, 88, 88, 101, 101, 113, 113, 120, 120, 128, 128, 129, 129, 129, 129, 138, 138, 155, 155, 162, 162, 170, 170, 179, 179, 186, 186, 192, 192, 195, 195, 199, 199, 213, 213, 224, 224, 239, 239]}, "dispersion_cm-1": {"(ζ, 0, 0)": {"ζ = 0": [0, 0, 0, 57, 58, 58, 70, 81, 86, 90, 96, 109, 113, 116, 120, 121, 125, 131, 131, 138, 138, 138, 144, 158, 164, 167, 168, 183, 183, 184, 188, 188, 191, 191, 200, 206, 208, 237, 241, 251, 261, 269], "ζ = 1/4*": [24, 28, 47, 54, 57, 61, 74, 77, 88, 88, 93, 100, 103, 110, 115, 122, 127, 127, 133, 139, 147, 149, 156, 156, 157, 163, 167, 178, 178, 180, 181, 185, 188, 197, 199, 202, 226, 238, 242, 256, 257, 268], "ζ = 1/2": [43, 43, 50, 50, 57, 57, 86, 86, 88, 88, 93, 93, 97, 97, 120, 120, 126, 126, 135, 135, 154, 154, 154, 154, 162, 162, 171, 171, 172, 172, 176, 176, 197, 197, 200, 200, 241, 241, 245, 245, 264, 264]}, "(0, ζ, 0)": {"ζ = 0": [0, 0, 0, 58, 58, 61, 70, 78, 86, 89, 96, 113, 116, 118, 120, 124, 125, 131, 131, 138, 138, 138, 158, 160, 164, 167, 168, 180, 183, 184, 185, 188, 188, 191, 195, 207, 208, 230, 237, 241, 265, 281], "ζ = 1/4*": [17, 18, 27, 47, 50, 70, 71, 75, 85, 89, 93, 107, 117, 120, 120, 125, 128, 132, 132, 137, 138, 138, 159, 161, 163, 166, 169, 179, 182, 183, 185, 187, 190, 192, 196, 203, 213, 227, 237, 239, 270, 280], "ζ = 1/2": [32, 32, 35, 35, 52, 52, 81, 81, 81, 81, 98, 98, 118, 118, 124, 124, 132, 132, 134, 134, 138, 138, 161, 161, 163, 163, 175, 175, 181, 181, 186, 186, 194, 194, 198, 198, 220, 220, 238, 238, 277, 277]}, "(0, 0, ζ)": {"ζ = 0": [0, 0, 0, 57, 58, 58, 70, 78, 87, 89, 96, 109, 113, 116, 118, 120, 125, 131, 131, 138, 138, 138, 144, 164, 167, 168, 180, 183, 183, 184, 184, 188, 191, 191, 206, 207, 208, 237, 241, 251, 258, 265], "ζ = 1/4*": [42, 52, 53, 63, 77, 83, 86, 91, 103, 105, 105, 114, 116, 123, 130, 132, 137, 138, 140, 144, 144, 145, 151, 160, 161, 164, 169, 174, 175, 182, 186, 192, 194, 194, 198, 206, 220, 228, 237, 240, 249, 257], "ζ = 1/2": [46, 77, 81, 88, 88, 90, 92, 99, 109, 110, 114, 119, 121, 122, 123, 127, 128, 130, 142, 143, 148, 149, 151, 153, 156, 166, 169, 178, 193, 194, 197, 197, 200, 202, 204, 205, 225, 225, 227, 228, 232, 250]}}, "density_of_states": {"bin_width_cm-1": 20, "percent_of_modes": [0, 1, 5, 7, 9, 9, 14, 12, 11, 13, 7, 7, 4, 1]}, "mean_frequency_cm-1": 149, "mean_frequency_by_element_cm-1": {"Na": 141, "Mn": 145, "Cl": 154}, "debye_temperature_of_the_mean_frequency_K": 286, "widest_gap_cm-1": 0, "zero_point_energy_meV_per_atom": 27.7, "vibrational_free_energy_meV_per_atom": {"50 K": 27, "100 K": 23, "200 K": 2, "298 K": -30, "600 K": -172, "1000 K": -420}, "vibrational_entropy_J_per_K_mol_atoms": {"50 K": 3.9, "100 K": 12.7, "200 K": 26.7, "298 K": 35.9, "600 K": 52.9, "1000 K": 65.6}, "isochoric_heat_capacity_J_per_K_mol_atoms": {"50 K": 8.1, "100 K": 17.1, "200 K": 22.5, "298 K": 23.8, "600 K": 24.6, "1000 K": 24.8}, "isochoric_specific_heat_at_298_K_J_per_g_K": 0.686, "mean_on_site_force_constant_N_per_m": {"Na": 30, "Mn": 84, "Cl": 55}, "rms_displacement_along_one_axis_at_298_K_Å": {"Na": 0.168, "Mn": 0.128, "Cl": 0.134}, "rms_displacement_along_one_axis_at_0_K_Å": {"Na": 0.078, "Mn": 0.053, "Cl": 0.061}, "rms_displacement_by_axis_at_298_K_Å": {"Na": {"a": 0.151, "b": 0.204, "c": 0.143}, "Mn": {"a": 0.139, "b": 0.124, "c": 0.12}, "Cl": {"a": 0.134, "b": 0.137, "c": 0.131}}}, "ground_state": {"method": "r²SCAN+U", "program": "dft", "energy_above_hull_meV_per_atom": 8, "magnetic_order": "antiferromagnetic", "kind_of_order_is_decided_in_this_method": false}, "notes_on_the_results": {"notes": ["The zone's boundary is listed only where a wave doubles the cell. The softest mode there has 59% of its kinetic energy on Cl, 22% on Mn and 19% on Na, and moves the atoms mostly along a.", "The spectrum has no gap wider than 6 cm⁻¹.", "The forces are those of its calculated antiferromagnetic order at 0 K.", "The remaining notes are on the crystal's structure and ground state.", "The crystal lies 8 meV per atom above another structure of this formula, one from Alexandria in space group Cmmm.", "The magnetic order is undecided, since the lowest states are too close to rank with confidence.", "The gap depends on the order: in r²SCAN+U and on the same k-points, another state, with a net moment of 5.0 μB per formula unit, has a gap that is 0.11 eV narrower."]}, "run_times": {"this_property": ["r²SCAN+U single point (14 atoms, 48 k-points, spin-polarised): 28 s on 4 vCPUs (AMD EPYC).", "r²SCAN+U single point, 62 runs (spin-polarised): from 9 s (14 atoms, 48 k-points) to 29 s (28 atoms, 24 k-points) on 16 vCPUs (AMD EPYC), summing to 21 min.", "PBEsol+U single point (14 atoms, 30 k-points, spin-polarised): 8 s on 4 vCPUs (AMD EPYC).", "PBEsol+U single point (14 atoms, 120 k-points, spin-polarised): 10 s on 16 vCPUs (AMD EPYC).", "PBEsol+U relaxation (14 atoms, 30 k-points, spin-polarised, 5 steps): 7 s on 16 vCPUs (AMD EPYC).", "PBEsol+U single point with band energies, 4 runs (14 atoms, 120 k-points, spin-polarised): from 10 s (bands at 17 k-points) to 23 s (bands at 87 k-points) on 16 vCPUs, summing to 58 s.", "PBEsol+U DFPT permittivity and Born charges with their ground state (14 atoms, 30 k-points, further k-points of its own for the field's response, spin-polarised): 26 s on 16 vCPUs (AMD EPYC).", "phonopy, phonon spectrum and thermal properties from given force constants (14 atoms): 2 s on 4 vCPUs (AMD EPYC).", "phonopy, phonon density of states from given force constants (14 atoms): 2 s on 4 vCPUs (AMD EPYC).", "phonopy, phonon dispersion from given force constants (14 atoms): 1 s on 4 vCPUs (AMD EPYC).", "Together these used 6.2 vCPU-hours."]}}